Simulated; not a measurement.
{"material": "amorphous SiO₂/largely crystalline HfO₂ with an oxide layer of 50% Ag and 50% Lu, at 10.9×10¹⁴ cations/cm²", "family": "thinner and thicker dipole layers between amorphous silica and largely crystalline hafnia", "design": {"dopant": "Lu", "codopant": "Ag", "share": 50, "cations": 12}, "added_cations_1e14_per_cm2": {"Ag": 5.44, "Lu": 5.44}, "method": "Learned potentials made this structure. NEP89 quenched the two films, and PET-MAD relaxed them, and then, with every mass set to 25 u, melted the middle of the stack at 5000 K, held it at 3200 K for 4.5 ps, cooled it to 1400 K in 9 ps and then to 100 K, and relaxed it. r²SCAN at 500 eV (PAW, Γ point, dipole correction) then relaxed it for up to 12 steps, towards 0.12 eV/Å. Atoms tagged 0 stayed where the potentials put them, and those tagged 2 moved as one body. The undoped stacks' and crystalline oxides' values were calculated beforehand in the DFT code, with the same PAW files. A threshold shift is the vacuum step of a blank, which is the same stack with a layer of HfO₂, less this stack's. The blank's layer has as many cations as this one. What HSE06 adds to the blank is taken from a blank with eight. No cell was tested for whether bonds still join the silica to the hafnia.", "check_against_measurements": "At this dose the method failed its check. With La, Al and Y, mean shifts from the blank were 0.37 V off, where predicting no shift gives 0.29, though the three came out in the measured order. From the stack with no layer, which wasn't the check's zero, they were 0.20 V off. The measured values were interpolated or scaled from other doses, and the other elements and quantities are unchecked at this one. No measured shift was compared for Ag. No measured shift was compared for Lu.", "limits": "There is no silicon channel, gate metal or fixed charge, and the layer was put at the interface by hand. The potentials have no explicit long-range electrostatics. PET-MAD's energies favour large dipoles more than r²SCAN's do, so it probably exaggerates differences between layers. The slab's free faces can set its gap. The melt's height is fixed by an assumed volume for each oxide, which the added thickness mostly repeats.", "note": "This is one small glass. Its step scatters from glass to glass by 0.6 to 1.2 V, depending on the layer, so only the mean of many is a prediction. A state's shares are as the DFT code divides it among the atoms, and another division would give other shares.", "zero_of_the_shifts": "The blank only adds HfO₂ to HfO₂, which should shift nothing, yet its vacuum step lies 0.41 ± 0.05 V from that of the stack with no layer, for an unknown cause. So the zero of these shifts is unsure by about that much, and those from the blank were mostly more negative than the measured ones.", "threshold_shift_of_all_cells_V": {"mean": -1.001, "standard_error": 0.092, "cells": 122, "mean_from_the_stack_with_no_layer": -0.573}, "r2SCAN": {"vacuum_step_hafnia_less_silica_eV": -0.082, "slab_gap_eV": 2.595, "highest_filled_state_shares": {"Si": 0.01, "O": 0.45, "Hf": 0.0, "Lu": 0.04, "Ag": 0.5}, "lowest_empty_state_shares": {"Si": 0.1, "O": 0.52, "Hf": 0.01, "Lu": 0.01, "Ag": 0.36}, "threshold_shift_V": -0.561, "largest_force_left_eV_per_angstrom": 0.067, "dopants": {"Ag": {"effective_coordination_number": 3.35, "oxygen_bond_angstrom": 2.321, "share_of_its_oxygens_on_Si": 0.65, "share_of_its_oxygens_on_Hf": 0.35}, "Lu": {"effective_coordination_number": 5.06, "oxygen_bond_angstrom": 2.181, "share_of_its_oxygens_on_Si": 0.41, "share_of_its_oxygens_on_Hf": 0.64}}, "Si_O_Si_bridges": 42, "oxygens_on_one_Si": 12, "O_O_bonds": 0}, "structure_from_the_learned_potentials": {"cell_angstrom": [10.5, 10.5, 30.0], "elements": "Si Si O O Si O Si O Si Si O O O O O O Si O O Si O O Si O O O O O Si O O O O Si O O Si Si O O Si O Si Si O O Si Si O O O O O O Si O O O O O O O Si O O Si O Si Si O O Si O O O O O O Hf O Hf O O O Hf O O O O O O O Hf O O Hf O O O Hf O Hf Hf Hf Hf O Hf O Hf Hf O Hf O O O O O Hf O O Hf Hf O O Hf Hf O O O O O O O O O Hf Hf O O O Hf O Hf Hf O Lu O O Lu Lu O Ag Lu Ag O Lu O O O O Ag Ag Ag Ag Lu O O O", "tags": "010100001110000111011110010011111110011000011100010101100011100111101110222111122111211111221222111121221221211221212112212121111211122211211112111111111111111111111111", "positions_angstrom": [[4.026, 0.804, 6.069], [7.497, 2.716, 12.34], [7.85, 9.579, 5.223], [7.731, 6.898, 9.912], [6.425, 9.243, 5.981], [7.815, 1.216, 8.437], [9.622, 6.257, 5.898], [5.628, 2.714, 8.716], [8.09, 8.281, 10.766], [2.414, 2.525, 10.596], [7.224, 1.352, 13.217], [0.784, 2.546, 5.378], [5.471, 4.987, 5.429], [0.204, 5.222, 5.198], [9.85, 6.064, 7.517], [5.349, 7.73, 9.413], [6.533, 1.571, 9.526], [1.976, 9.948, 9.51], [6.724, 6.075, 7.49], [6.408, 6.469, 9.053], [1.372, 6.39, 9.09], [3.632, 3.591, 10.245], [0.591, 5.956, 13.44], [9.876, 7.841, 5.551], [8.093, 5.905, 5.389], [6.754, 8.809, 11.474], [2.8, 4.302, 5.317], [1.184, 4.244, 7.391], [6.264, 4.793, 14.502], [5.872, 0.21, 9.869], [4.911, 7.251, 12.003], [2.033, 2.021, 9.12], [6.451, 3.664, 15.657], [4.724, 3.958, 9.02], [5.603, 5.182, 9.644], [3.598, 0.368, 7.602], [8.024, 10.09, 8.346], [2.498, 10.05, 11.084], [6.978, 4.054, 13.137], [4.524, 2.376, 5.913], [1.084, 0.961, 5.681], [5.212, 10.276, 5.597], [9.383, 9.387, 5.793], [10.275, 4.056, 11.218], [10.172, 4.434, 9.633], [2.693, 1.152, 11.461], [1.238, 4.073, 5.779], [2.177, 0.593, 8.391], [4.113, 4.438, 7.57], [9.367, 8.179, 11.725], [6.049, 7.687, 5.582], [3.94, 9.382, 11.127], [2.629, 0.649, 5.201], [8.576, 9.389, 9.691], [6.536, 0.495, 14.54], [6.734, 9.429, 7.583], [9.28, 9.691, 7.398], [1.032, 0.646, 7.269], [6.969, 2.507, 10.833], [1.228, 3.29, 11.377], [2.151, 5.672, 13.287], [10.432, 10.447, 5.1], [4.257, 4.004, 6.013], [7.656, 0.759, 15.691], [4.691, 5.118, 14.125], [5.245, 8.435, 10.968], [10.0, 10.042, 13.622], [0.467, 5.274, 8.411], [10.492, 8.83, 12.733], [9.164, 3.05, 11.973], [1.96, 6.468, 16.438], [6.55, 6.152, 5.896], [5.59, 9.862, 24.088], [8.055, 8.442, 22.746], [3.04, 9.985, 24.201], [6.492, 9.212, 17.858], [1.794, 6.749, 20.502], [0.166, 1.336, 22.057], [6.405, 1.408, 19.817], [0.063, 10.013, 24.244], [9.891, 1.438, 23.892], [6.404, 9.318, 14.555], [0.346, 8.338, 22.242], [8.695, 4.646, 17.283], [9.658, 4.776, 23.759], [0.715, 1.408, 18.94], [4.508, 2.531, 20.214], [1.004, 4.092, 17.683], [1.797, 3.066, 20.509], [4.303, 10.284, 19.845], [3.151, 6.643, 24.129], [8.079, 4.59, 22.575], [3.313, 8.575, 20.101], [0.655, 3.102, 24.038], [8.524, 6.468, 24.219], [6.811, 10.047, 22.518], [5.129, 1.19, 14.89], [9.663, 4.0, 19.836], [5.445, 5.122, 22.042], [7.048, 7.974, 16.398], [5.619, 1.386, 22.283], [6.492, 8.227, 19.56], [4.294, 8.325, 23.64], [1.984, 3.098, 22.512], [8.181, 5.398, 19.188], [2.807, 8.352, 22.226], [1.696, 10.048, 22.595], [7.308, 6.88, 18.12], [4.346, 1.138, 23.892], [9.591, 2.063, 20.174], [4.754, 7.161, 19.437], [9.716, 8.117, 23.796], [0.464, 6.528, 24.1], [7.572, 6.764, 20.671], [2.885, 4.89, 22.285], [10.244, 6.294, 18.746], [5.872, 1.829, 24.9], [4.748, 4.471, 20.246], [7.037, 10.038, 20.472], [8.742, 3.048, 24.6], [7.02, 6.417, 22.702], [1.101, 4.935, 19.804], [8.13, 0.958, 23.171], [1.106, 10.403, 16.392], [4.414, 5.026, 23.794], [10.443, 5.496, 16.857], [4.081, 4.663, 16.782], [2.669, 8.256, 18.259], [4.671, 7.521, 16.336], [3.571, 3.102, 23.963], [1.82, 10.022, 20.525], [3.135, 5.026, 19.227], [8.954, 8.335, 16.239], [5.643, 6.854, 24.076], [2.824, 1.234, 22.371], [1.778, 6.552, 22.531], [2.775, 1.291, 19.78], [5.423, 8.377, 21.866], [6.103, 4.381, 24.58], [2.456, 2.649, 15.453], [1.245, 1.885, 16.997], [3.253, 8.901, 14.328], [3.71, 6.39, 17.671], [6.932, 2.895, 23.661], [0.162, 5.152, 14.817], [9.563, 10.268, 15.633], [6.798, 6.318, 14.909], [10.279, 5.385, 12.142], [2.755, 4.731, 15.101], [4.919, 7.66, 14.095], [9.921, 2.033, 16.118], [3.76, 5.373, 11.737], [2.342, 8.684, 16.136], [2.965, 0.633, 14.214], [8.412, 1.436, 18.746], [7.889, 2.565, 16.922], [1.318, 9.3, 11.87], [0.366, 7.548, 13.673], [6.438, 4.445, 19.31], [6.041, 1.979, 17.942], [3.316, 7.02, 9.135], [9.98, 2.73, 14.081], [0.186, 8.306, 8.971], [0.252, 8.431, 19.461], [4.624, 2.535, 16.506], [3.119, 1.608, 17.878], [7.734, 2.313, 20.996], [0.417, 4.894, 22.046]]}, "structure_after_r2SCAN": {"cell_angstrom": [10.5, 10.5, 30.0], "elements": "Si Si O O Si O Si O Si Si O O O O O O Si O O Si O O Si O O O O O Si O O O O Si O O Si Si O O Si O Si Si O O Si Si O O O O O O Si O O O O O O O Si O O Si O Si Si O O Si O O O O O O Hf O Hf O O O Hf O O O O O O O Hf O O Hf O O O Hf O Hf Hf Hf Hf O Hf O Hf Hf O Hf O O O O O Hf O O Hf Hf O O Hf Hf O O O O O O O O O Hf Hf O O O Hf O Hf Hf O Lu O O Lu Lu O Ag Lu Ag O Lu O O O O Ag Ag Ag Ag Lu O O O", "tags": "010100001110000111011110010011111110011000011100010101100011100111101110222111122111211111221222111121221221211221212112212121111211122211211112111111111111111111111111", "positions_angstrom": [[4.026, 0.804, 6.069], [7.733, 2.648, 12.236], [7.85, 9.579, 5.223], [7.784, 6.915, 9.907], [6.425, 9.243, 5.981], [7.815, 1.216, 8.437], [9.622, 6.257, 5.898], [5.628, 2.714, 8.716], [8.172, 8.29, 10.767], [2.507, 2.512, 10.565], [7.55, 1.265, 13.073], [0.784, 2.546, 5.378], [5.471, 4.987, 5.429], [0.204, 5.222, 5.198], [9.85, 6.064, 7.517], [5.422, 7.768, 9.348], [6.559, 1.578, 9.512], [1.973, 9.948, 9.494], [6.724, 6.075, 7.49], [6.456, 6.489, 9.051], [1.393, 6.395, 9.059], [3.708, 3.584, 10.232], [0.81, 5.87, 13.374], [9.876, 7.841, 5.551], [8.093, 5.905, 5.389], [6.846, 8.862, 11.467], [2.8, 4.302, 5.317], [1.184, 4.244, 7.391], [6.691, 4.782, 14.369], [5.912, 0.2, 9.861], [5.073, 7.279, 11.892], [2.075, 2.03, 9.098], [6.919, 3.658, 15.52], [4.759, 3.98, 9.009], [5.657, 5.192, 9.625], [3.598, 0.368, 7.602], [8.024, 10.09, 8.346], [2.563, 10.035, 11.044], [7.293, 4.014, 12.998], [4.524, 2.376, 5.913], [1.084, 0.961, 5.681], [5.212, 10.276, 5.597], [9.383, 9.387, 5.793], [10.401, 4.03, 11.18], [10.216, 4.416, 9.612], [2.779, 1.132, 11.414], [1.238, 4.073, 5.779], [2.177, 0.593, 8.391], [4.113, 4.438, 7.57], [9.464, 8.158, 11.701], [6.049, 7.687, 5.582], [3.997, 9.372, 11.017], [2.629, 0.649, 5.201], [8.617, 9.401, 9.679], [7.012, 0.426, 14.45], [6.734, 9.429, 7.583], [9.28, 9.691, 7.398], [1.032, 0.646, 7.269], [7.074, 2.495, 10.775], [1.356, 3.299, 11.346], [2.356, 5.555, 13.159], [10.432, 10.447, 5.1], [4.257, 4.004, 6.013], [8.161, 0.794, 15.538], [5.127, 5.171, 13.983], [5.346, 8.506, 10.885], [10.187, 9.981, 13.593], [0.467, 5.274, 8.411], [10.629, 8.756, 12.705], [9.365, 2.934, 11.85], [2.478, 6.423, 16.278], [6.55, 6.152, 5.896], [6.294, 9.799, 23.918], [8.76, 8.38, 22.575], [3.745, 9.923, 24.031], [7.064, 9.135, 17.728], [2.472, 6.699, 20.326], [0.847, 1.301, 21.886], [7.008, 1.329, 19.659], [0.768, 9.95, 24.074], [10.596, 1.376, 23.721], [6.957, 9.26, 14.478], [1.047, 8.265, 22.071], [9.261, 4.584, 17.199], [10.363, 4.713, 23.588], [1.314, 1.366, 18.807], [5.132, 2.47, 20.064], [1.581, 4.043, 17.531], [2.482, 3.017, 20.343], [4.944, 10.226, 19.69], [3.856, 6.58, 23.959], [8.784, 4.528, 22.404], [3.927, 8.512, 19.912], [1.36, 3.039, 23.868], [9.229, 6.406, 24.049], [7.516, 9.984, 22.348], [5.596, 1.075, 14.844], [10.298, 3.921, 19.719], [6.147, 5.044, 21.875], [7.595, 7.865, 16.297], [6.324, 1.324, 22.112], [7.112, 8.158, 19.432], [4.999, 8.262, 23.469], [2.689, 3.035, 22.342], [8.793, 5.315, 19.091], [3.512, 8.289, 22.055], [2.401, 9.986, 22.425], [7.916, 6.802, 18.006], [5.051, 1.076, 23.722], [10.182, 1.987, 20.015], [5.354, 7.104, 19.273], [10.421, 8.055, 23.626], [1.169, 6.466, 23.93], [8.245, 6.716, 20.53], [3.59, 4.827, 22.114], [10.838, 6.234, 18.655], [6.577, 1.766, 24.73], [5.358, 4.407, 20.101], [7.719, 9.97, 20.304], [9.447, 2.986, 24.43], [7.725, 6.354, 22.532], [1.739, 4.863, 19.654], [8.835, 0.896, 23.0], [1.621, 10.374, 16.233], [5.119, 4.963, 23.623], [10.986, 5.465, 16.764], [4.574, 4.623, 16.593], [3.249, 8.218, 18.09], [5.273, 7.448, 16.197], [4.275, 3.04, 23.792], [2.456, 9.967, 20.363], [3.763, 4.957, 19.055], [9.503, 8.259, 16.156], [6.348, 6.792, 23.906], [3.529, 1.171, 22.2], [2.482, 6.49, 22.361], [3.402, 1.231, 19.613], [6.134, 8.307, 21.697], [6.807, 4.319, 24.41], [2.974, 2.615, 15.303], [1.784, 1.861, 16.861], [3.781, 8.856, 14.213], [4.267, 6.34, 17.503], [7.636, 2.833, 23.49], [0.446, 5.078, 14.754], [10.028, 10.234, 15.642], [7.313, 6.272, 14.729], [10.402, 5.34, 12.12], [3.221, 4.699, 14.94], [5.472, 7.651, 13.971], [10.445, 2.007, 16.025], [3.922, 5.455, 11.633], [2.84, 8.654, 16.009], [3.442, 0.58, 14.102], [8.988, 1.391, 18.575], [8.404, 2.577, 16.789], [1.439, 9.232, 11.835], [0.574, 7.464, 13.58], [7.035, 4.39, 19.157], [6.587, 1.944, 17.805], [3.348, 7.024, 9.179], [10.327, 2.571, 13.937], [0.205, 8.303, 8.959], [0.794, 8.354, 19.462], [5.141, 2.497, 16.384], [3.679, 1.521, 17.707], [8.34, 2.267, 20.836], [1.121, 4.841, 21.869]]}, "run_times": ["melt and quench of 2 cells with the learned potential PET-MAD, 64 runs (168 atoms): 2,308 to 5,326 s each on 4 vCPUs (AMD EPYC, Intel Xeon).", "r²SCAN relaxation, 125 runs (168 atoms): 147 to 1,434 s each on 16 vCPUs (AMD EPYC, Intel Xeon).", "HSE06 single point, 4 runs (168 atoms): 546 to 1,213 s each on 16 vCPUs (AMD EPYC, Intel Xeon)."]}